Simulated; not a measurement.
{"fragment": "Ni", "formula": "Ni", "covered_by": "I*, 2 in the cell, or 2.1 a nm²", "face": "NiAl(110)", "about": "Part of a network of reactions for the thermal atomic layer deposition of NiAl on itself. The slab was cut from the crystal at rev-vdW-DF2's lattice (a = 2.881 Å), and is 6.2 Å thick, with its lowest 50% of atoms held and Al and Ni outermost. In rev-vdW-DF2 it had the lowest surface energy of 8 endings of 5 low-index faces that aren't polar, each in its smallest cell, at chemical potentials midway between those of the film's equilibria with its two neighbouring solids. In rev-vdW-DF2's tests of this slab with Cl, CO and an adatom, a finer k-mesh than the energies' moved an energy of adsorption by up to 0.02 eV (1.2%), a wider cell (where the site was the same) by 0.01 eV (1.1%), and more held layers by 0.04 eV (2.9%), where the percentages are of those energies' mean size.", "method": "Plane-wave PAW DFT in our DFT code. rev-vdW-DF2 made the structures and vibrations, from starts that learned potentials proposed, and r²SCAN+rVV10, optB88-vdW and RPBE are single points on those structures. optB88-vdW is close kin to rev-vdW-DF2, so their agreement shows little. RPBE has no dispersion, so it binds large fragments too weakly, to the slab and to each other. A star marks what is adsorbed. Energies are electronic, with no zero-point energy unless they say so. PET-MAD ran with D3 dispersion. The slab is Al32Ni32, with its lowest 32 atoms held, in a cell of 0.94 nm² by 22.5 Å, with a dipole correction. Its k-mesh is 2×2 shifted for structures and 3×3 for energies, which are extrapolated from a Gaussian smearing of 0.2 eV. Each energy had a search for lower electronic states. rev-vdW-DF2's also tested for a magnet, and the other methods have spin only where it found one. In a bond or a structure the slab's atoms are marked (s) and the layer's (l), and z is from the slab's highest atom under the layer alone. Atoms count as bonded within 1.22 times the sum of their covalent radii plus 0.1 Å, and hollows of different stacking aren't told apart. Wavenumbers are with the slab held still, so by the reduced mass the stretch of a bond to one of its atoms is too low, by up to about half where that atom is much the lighter. The layer is held still too, so the stretch of a heavy atom's bond to one of its light atoms can be several times too low. The layer's copies are spectators, and whatever the equation names is added to them. Every structure has that same count, which stay whole on the slab but are arranged anew, and its energy is taken against the layer alone, as its own search arranged it, which needn't be the lowest way. What is added can squeeze the spectators into the rest of a small cell, which can cost more than on a wide face at this coverage. Only a metal atom that is added, bare or in a complex, may bond to spectators, and not if one of its ligands is their like. Any other bond to one counts as another species, and so as another step. Whether such a layer would form, or last at a process's temperature, isn't tested here.", "the_layer_alone_in_rev-vdW-DF2": {"copies_by_their_bonds": {"I to 2 Al and 2 Ni": 2}}, "known_errors": ["Against 9 binding energies of H, O and small molecules on Ru, Rh and Ir, derived from measurements, the mean absolute error was 0.33 eV (29% of the mean size) in rev-vdW-DF2, 0.49 (43%) in r²SCAN+rVV10, 0.33 (29%) in optB88-vdW and 0.29 (25%) in RPBE. In rev-vdW-DF2, all of them were too strong. RPBE's error is mostly that of NH₃ and two alkanes, which it binds too weakly or not at all. In rev-vdW-DF2, 7 differences between them of over 0.2 eV (0.61 on average) were 25% off, and 100% had the right sign. So rev-vdW-DF2 missed our pass mark (0.2 eV and 25%, with differences under 50% off and 85% right in sign). Trends between faces are barely tested. No measured case had a halogen, a precursor or a large ligand, or was on Mo or a compound.", "That check is of clean faces. Among spectators only two values were checked, water's binding among O on Ru and CO's barrier to burning among O on Rh (with 0.44 of a layer, against the measured 0.5), and the mean absolute error was 0.18 eV (20% of the mean size) in rev-vdW-DF2, 0.33 (37%) in r²SCAN+rVV10, 0.18 (21%) in optB88-vdW and 0.27 (30%) in RPBE. These are too few for a pass.", "A lower arrangement may exist. A fragment that is no step's reactant has seldom had such a start.", "Of 161 random states and tops on covered faces, a search twice as long from another seed found one lower by over 0.1 eV for 29 (18%), by 1.12 eV at most, and only a higher one for 25. It found one for 1 of the 2 that had none.", "In 14 random cases with no spin in the narrower cells, VASP's r²SCAN+rVV10 gave the saddles' heights over their two ends within 0.008 eV of this program's on average (1.0% of their mean size), and 0.04 eV at worst."], "search": "The learned potential PET-MAD relaxed 72 starts, and then 32 changes to the lowest. Another learned potential relaxed the lowest again. DFT relaxed 5 of the proposed structures.", "reaction": "Ni(solid) → Ni*", "its_energy_eV": {"covered": {"rev-vdW-DF2": 0.63, "r²SCAN+rVV10": 0.84, "optB88-vdW": 0.59, "RPBE": 0.53, "range": "0.31 eV, 48% of their mean size (0.25 eV without RPBE)", "signs": "agree"}, "clean": {"rev-vdW-DF2": 0.96, "r²SCAN+rVV10": 1.2, "optB88-vdW": 0.92, "RPBE": 0.87}}, "rise_from_the_clean_face_eV": {"rev-vdW-DF2": -0.33, "r²SCAN+rVV10": -0.36, "optB88-vdW": -0.33, "RPBE": -0.34, "range": "0.03 eV, 9% of their mean size (0.03 eV without RPBE)", "signs": "agree"}, "in_rev-vdW-DF2": {"bonded": "Ni to 2 Al and 2 Ni; Ni to a spectator's I (×2)", "bonded_on_the_clean_face": "Ni to 2 Al and 2 Ni", "bonds_to_the_slab_Å": {"Ni1–Al(s)": [2.32, 2.32], "Ni1–Ni(s)": [2.68, 2.68]}, "bader_charge_e": -0.58, "work_function_eV": {"the_layer_alone": 4.53, "with_it": 4.53}, "wavenumbers_cm-1": "127 180 204", "to_the_nearest_spectators_Å": ["Ni1–I(l) 2.50", "Ni1–I(l) 2.50"], "structure_Å": "Ni1 0.00 0.00 1.63; Al(s) 0.80 1.30 -0.12; Al(s) -0.80 -1.30 -0.12; Ni(s) -1.68 1.16 -0.11; Ni(s) 1.67 -1.16 -0.11; I(l) -2.41 -0.07 2.29; I(l) 2.41 0.07 2.29"}, "run_times": ["a search for a fragment's layers with the learned potential PET-MAD (74 atoms): 964 s on 16 vCPUs (AMD EPYC).", "anneals by molecular dynamics, and relaxations with a learned potential, and not DFT (66 atoms): 77 s on one shared H100.", "relaxations with a learned potential, and not DFT, 2 runs (66 to 67 atoms): 1 s each on one shared H100.", "rev-vdW-DF2 relaxation of a slab in our DFT code, 9 runs (66 to 67 atoms): 34 to 193 s each on 16 vCPUs (AMD EPYC, Intel Xeon).", "rev-vdW-DF2 single point on a slab in our DFT code, with a search for lower electronic states, 3 runs (66 to 67 atoms): 47 to 348 s each on 16 vCPUs (AMD EPYC, Intel Xeon).", "a search for a fragment's poses with the learned potential PET-MAD (65 atoms): 42 s on 16 vCPUs (AMD EPYC).", "a search for a fragment's poses among spectators with the learned potential PET-MAD (67 atoms): 138 s on 16 vCPUs (Intel Xeon).", "r²SCAN+rVV10 single point on a slab in our DFT code, with a search for lower electronic states, 2 runs (66 to 67 atoms): 113 to 163 s each on 16 vCPUs (AMD EPYC, Intel Xeon).", "optB88-vdW single point on a slab in our DFT code, with a search for lower electronic states, 2 runs (66 to 67 atoms): 32 to 38 s each on 16 vCPUs (AMD EPYC).", "RPBE single point on a slab in our DFT code, with a search for lower electronic states, 2 runs (66 to 67 atoms): 31 to 39 s each on 16 vCPUs (AMD EPYC, Intel Xeon).", "rev-vdW-DF2 force constants of an adsorbate by finite differences in our DFT code (67 atoms): 55 s on 16 vCPUs (AMD EPYC)."]}